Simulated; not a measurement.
{"formula": "Ca2Ag3F8", "space_group": "C2/m", "property": "magnetocrystalline anisotropy and orbital moments", "method": {"name": "r²SCAN with spin–orbit coupling, by second variation with a local stand-in for r²SCAN's exchange–correlation kernel in the spins' response", "program": "dft", "known_error": "On 20 ferromagnetic metals in our tests, given their measured structures and orders, it had the measured easy direction for 15 and the anisotropy constant within a factor of two for 10, but another order can reverse its sign."}, "notes": ["These values belong to the calculated collinear order, which may well not be the real one, and another order would have others.", "The finest k-mesh has 2,000 points, with 106 empty bands and a smearing of 0.1 eV.", "An element's sites are numbered as they come in the structure.", "The remaining notes are on the crystal's structure and ground state.", "Without a U, r²SCAN can turn an insulating oxide or halide with moments into a metal.", "r²SCAN can give a metal moments that are too large, or that the real one lacks, and can choose the wrong order."], "caution": "The crystal's structure or ground state is in some doubt; see the notes after the results.", "structure": {"cell": {"a": 11.697, "b": 8.147, "c": 3.794, "beta": 97.08}, "sites": [["Ag", "2a", 0, 0, 0], ["Ag", "4h", 0, 0.2682, 0.5], ["Ca", "4i", 0.2665, 0, 0.9969], ["F", "4i", 0.1444, 0, 0.4548], ["F", "4i", 0.3782, 0, 0.5459], ["F", "8j", 0.1335, 0.2474, 0.9496]], "relaxed_in": "r²SCAN", "starting_structure": "a calculated one from the Alexandria database"}, "values": {"anisotropy_constant_MJ_per_m3": null}, "ground_state": {"method": "r²SCAN", "program": "dft", "energy_above_hull_meV_per_atom": 93, "magnetic_order": "ferromagnetic", "kind_of_order_is_decided_in_this_method": false}, "notes_on_the_results": {"notes": ["None of the figures below is given as a value, since it is an oxide or a halide that comes out as a metal, which is often false and then spoils the anisotropy.", "Spin–orbit coupling is added to the collinear state by second variation. In r²SCAN the spin moments within atomic spheres are Ag1 0.05, Ag2 0.28, F3 0.07 μB. The net spin moment gives μ₀M = 0.06 T.", "The easiest direction comes out as [0.27 0 1]. Spins along b cost 0.64 meV per magnetic atom more, and along [−0.40 0 1], the hardest, 0.73. The barrier between the first two is K = 1.14 MJ/m³.", "Orbital moments within atomic spheres, in second variation, with the spins along [0.27 0 1] and then along b, and positive where parallel to the atom's spin: Ag1 0.008 and 0.019; Ag2 0.012 and 0.103; F3 0.001 and −0.006 μB.", "The remaining notes are on the crystal's structure and ground state.", "The magnetic order is undecided, since the lowest states are too close to rank with confidence."]}, "run_times": {"this_property": ["r²SCAN single point with force-theorem magnetic anisotropy, 2 runs (13 atoms, 250 k-points, spin-polarised): 54 s and 5.6 min (2,000-point k-mesh for the non-self-consistent bands) on 16 vCPUs (AMD EPYC).", "pymatgen, Ewald sums of magnetic dipoles: 2 s on 4 vCPUs (AMD EPYC).", "Together these used 1.7 vCPU-hours."]}}